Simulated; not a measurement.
{"formula": "C8H8CdN4S2", "space_group": "C2/c", "property": "effective masses", "method": {"name": "r²SCAN+rVV10 without spin–orbit coupling or phonons, as the bare bands' conductivity masses, averaged over each edge's carriers at 300 K", "program": "The DFT code and BoltzTraP2 26.3.1", "known_error": "We have no test on bands as narrow as its holes', whose masses depend strongly on the functional, and whose real carriers often hop as small polarons, while in our tests the electrons' masses of 12 semiconductors were 8% off HSE06's."}, "notes": ["A carrier's mass is the harmonic mean over directions.", "The distance to the next band is the least at one k-point, among the states within 0.1 eV of the edge.", "Coordinates of k are in the reciprocal axes of the conventional cell.", "The remaining notes are on the crystal's structure and ground state.", "The gap in r²SCAN+rVV10 is typically 20 to 30% too narrow, by our tests."], "structure": {"cell": {"a": 10.548, "b": 12.759, "c": 8.339, "beta": 104.73}, "sites": [["Cd", "4e", 0, 0.2109, 0.25], ["C", "4e", 0, 0.5774, 0.25], ["C", "4e", 0, 0.7951, 0.25], ["C", "8f", 0.0597, 0.2597, 0.8937], ["C", "8f", 0.0596, 0.369, 0.8945], ["C", "8f", 0.2311, 0.3813, 0.4633], ["N", "8f", 0.1156, 0.204, 0.042], ["N", "8f", 0.1539, 0.3344, 0.3633], ["H", "4e", 0, 0.4926, 0.25], ["H", "4e", 0, 0.8801, 0.25], ["H", "8f", 0.1047, 0.4111, 1.0077], ["H", "8f", 0.1349, 0.1275, 0.0218], ["H", "8f", 0.1986, 0.2382, 0.1113], ["S", "8f", 0.1631, 0.0513, 0.3978]], "relaxed_in": "r²SCAN+rVV10", "starting_structure": "a measured one from the Crystallography Open Database"}, "values": {"electron_mass_mₑ": 1.5, "electron_masses_by_direction_mₑ": {"at 11° from [101]": 0.81, "along b": 2.7, "at 2° from [10−1]": 2.8}, "electron_mass_within_layers_mₑ": 1.2, "electron_density_of_states_mass_mₑ": 1.6, "effective_density_of_conduction_states_at_300_K_per_cm3": 5.1e+19, "conduction_bottom_at": "zone-boundary point k = (0, 1, 0)", "distance_to_the_next_conduction_band_eV": 0.11, "hole_mass_mₑ": 3.0, "hole_masses_by_direction_mₑ": {"at 17° from [101]": 1.5, "at 3° from [10−1]": 4.2, "along b": 12}, "hole_mass_within_layers_mₑ": 2.2, "hole_density_of_states_mass_mₑ": 4.3, "effective_density_of_valence_states_at_300_K_per_cm3": 2.3e+20, "valence_top_at": "zone-boundary point k = (0, 1, 0)", "distance_to_the_next_valence_band_eV": 0.1}, "ground_state": {"method": "r²SCAN+rVV10", "program": "dft", "energy_above_hull_meV_per_atom": 189, "magnetic_order": "none"}, "run_times": {"this_property": ["r²SCAN+rVV10 single point with band energies, 6 runs (46 atoms, 24 k-points): from 7 s (bands at 1 k-point) to 46 s (bands at 320 k-points) on 16 vCPUs (AMD EPYC), summing to 3.2 min.", "BoltzTraP2, band interpolation and Boltzmann transport (46 atoms, 5 bands, 485 irreducible k-points): 3 s on 4 vCPUs (Intel Xeon).", "Together these used 51 vCPU-minutes."]}}